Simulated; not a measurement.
{"formula": "Na2CuP4O12", "space_group": "C2/c", "property": "Bader charges", "method": {"name": "r²SCAN+U (U = 3 eV on Cu), with Bader's analysis of the density", "program": "our DFT code", "known_error": "In our tests on over 100 crystals, our DFT code's and VASP's mean charges of an element differed by 0.01 e in the median, and by about 0.3 e at most, in perchlorates, where our DFT code's match a calculation with all the electrons."}, "notes": ["Sites are numbered by element in the order of the structure's list, and are given only where an element's atoms differ by 0.05 e or more.", "A Bader charge is not an oxidation state: in a salt it's usually smaller, and in an alloy it also counts how the atoms share the space.", "Our own script averages the atoms' charges, and gives any maximum of the density on a bond between two like atoms of a non-metal or metalloid to those atoms.", "The remaining notes are on the crystal's structure and ground state.", "In our tests on ten oxides and oxychlorides of divalent Cu, the gap in r²SCAN with a U missed measured ones by 0.4 eV on average, and was from 1.0 too narrow to 0.4 too wide.", "r²SCAN+U can choose the wrong magnetic order, or give one to a crystal that really has none."], "caution": "The crystal's structure or ground state is in some doubt; see the notes after the results.", "values": {"mean_charges_e": {"Na": 0.91, "Cu": 1.36, "P": 3.88, "O": -1.56}, "charges_of_unlike_sites_e": {"O1": -1.61, "O2": -1.61, "O3": -1.56, "O4": -1.5, "O5": -1.51, "O6": -1.55, "O7": -1.61}, "mean_basin_volumes_Å3": {"Na": 9.1, "Cu": 9.6, "P": 2.9, "O": 16.9}}, "structure": {"cell": {"a": 9.419, "b": 13.387, "c": 7.746, "beta": 95.76}, "sites": [["Na", "8f", 0.1746, 0.1417, 0.1964], ["Cu", "4e", 0, 0.6377, 0.25], ["P", "8f", 0.1042, 0.1557, 0.6237], ["P", "8f", 0.1375, 0.4265, 0.1751], ["O", "4e", 0, 0.3795, 0.25], ["O", "4e", 0, 0.8955, 0.25], ["O", "8f", 0.0495, 0.138, 0.441], ["O", "8f", 0.1221, 0.4622, 0.6585], ["O", "8f", 0.1354, 0.261, 0.6846], ["O", "8f", 0.171, 0.3676, 0.0229], ["O", "8f", 0.244, 0.0898, 0.6633]], "relaxed_in": "r²SCAN+U (U = 3 eV on Cu)", "starting_structure": "a measured one from the Crystallography Open Database"}, "ground_state": {"method": "r²SCAN+U", "program": "our DFT code", "energy_above_hull_meV_per_atom": 0, "magnetic_order": "ferromagnetic", "kind_of_order_is_decided_in_this_method": false}, "notes_on_the_results": {"notes": ["The remaining notes are on the crystal's structure and ground state.", "The magnetic order is undecided, since the lowest states are too close to rank with confidence.", "The gap depends on the order: in r²SCAN+U and on the same k-points, another state, with opposed spins and no net moment, has a gap that is 0.06 eV wider."]}, "run_times": {"this_property": ["Our DFT code, r²SCAN+U single point with Bader charges (38 atoms, 80 k-points, spin-polarised): 83 s on 16 vCPUs (AMD EPYC)."]}}